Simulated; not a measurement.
{"formula": "Ba6SnNb4O18", "space_group": "R-3m", "property": "Seebeck coefficient against doping and temperature", "of": {"carriers": "holes"}, "method": {"name": "Boltzmann equation at a constant relaxation time, on HSE06's bands with spin–orbit coupling, as our own script fitted them to its levels and r²SCAN's", "program": "The DFT code and BoltzTraP2 26.3.1", "known_error": "In our only tests with gaps over 1 eV in r²SCAN, on three oxides and TiCoSb, whose gaps reach 2.2 eV, it fell short of all 14 measured coefficients, typically by a third. Our checks add no k-points between the lines that a note describes, so a value can occasionally be off by several times what they show, above all where many bands cross near an edge, as in a supercell."}, "notes": ["Each mass is that of one parabolic band with as many holes and the same conductivity or Seebeck coefficient.", "The values without an axis are for grains of all orientations side by side.", "While one sign of carrier conducts, the coefficient depends on how the relaxation time changes with energy, and not on its length. The second set of values has scattering in proportion to the density of states, which in doped crystals missed measurements by more, nearly always falling short, and sometimes had the wrong sign.", "Doping only moves the Fermi level in the static crystal's bands, which is crude at 10²¹ per cm³. Phonon drag and polarons are left out, and whether the crystal can be so doped or so heated isn't calculated.", "The remaining notes are on the crystal's structure and ground state.", "In a wide-gap oxide of Ti, V, Nb, Ta, Mo or W, the gap in r²SCAN is typically 0 to 15% below the measured edge of absorption, by our tests."], "caution": "Some of these results are doubtful; see the notes after them.", "values": {"net_doping_per_cm3": [1e+18, 1e+19, 1e+20, 1e+21], "seebeck_coefficient_microvolt_per_K": {"300 K": [725, 527, 333, 153], "600 K": [797, 599, 401, 204], "900 K": [832, 633, 435, 237]}, "seebeck_coefficient_with_scattering_by_density_of_states_microvolt_per_K": {"300 K": [586, 389, 204, 101], "600 K": [730, 532, 337, 163], "900 K": [786, 588, 390, 199]}, "seebeck_coefficient_by_axis_microvolt_per_K": {"a": {"300 K": [733, 535, 340, 158], "600 K": [800, 601, 403, 205], "900 K": [831, 633, 434, 236]}, "c": {"300 K": [660, 462, 267, 84], "600 K": [762, 564, 367, 185], "900 K": [839, 641, 444, 257]}}, "conductivity_over_relaxation_time_1e18_per_ohm_m_s": {"300 K": [0.0067, 0.067, 0.66, 6.0], "600 K": [0.0054, 0.054, 0.54, 5.1], "900 K": [0.0046, 0.045, 0.45, 4.3]}, "conductivity_over_relaxation_time_by_axis_1e18_per_ohm_m_s": {"a": {"300 K": [0.0091, 0.091, 0.89, 8.5], "600 K": [0.0076, 0.076, 0.76, 7.3], "900 K": [0.0064, 0.064, 0.64, 6.1]}, "c": {"300 K": [0.002, 0.02, 0.19, 1.2], "600 K": [0.001, 0.01, 0.1, 0.84], "900 K": [0.00082, 0.0082, 0.081, 0.75]}}, "fermi_level_below_the_valence_band_top_eV": {"300 K": [-0.14, -0.08, -0.02, 0.05], "600 K": [-0.35, -0.23, -0.11, 0.02], "900 K": [-0.58, -0.41, -0.23, -0.04]}, "conductivity_mass_in_electron_masses": {"300 K": [4.2, 4.2, 4.3, 4.7], "600 K": [5.2, 5.2, 5.2, 5.5], "900 K": [6.2, 6.2, 6.2, 6.5]}, "seebeck_mass_in_electron_masses": {"300 K": [6.0, 6.0, 6.2, 6.3], "600 K": [5.3, 5.3, 5.2, 5.0], "900 K": [4.6, 4.6, 4.6, 4.4]}, "highest_power_factor_over_relaxation_time_1e10_W_per_m_K2_s": {"300 K": 14, "600 K": 21, "900 K": 24}, "doping_at_that_power_factor_per_cm3": {"300 K": 9e+20, "600 K": 1e+21, "900 K": 1e+21}, "seebeck_coefficient_at_that_power_factor_microvolt_per_K": {"300 K": 159, "600 K": 204, "900 K": 237}, "gap_of_these_bands_eV": 4.75}, "structure": {"cell": {"a": 5.816, "c": 42.607}, "sites": [["Ba", "6c", 0, 0, 0.086], ["Ba", "6c", 0, 0, 0.1864], ["Ba", "6c", 0, 0, 0.3614], ["Sn", "3a", 0, 0, 0], ["Nb", "6c", 0, 0, 0.2762], ["Nb", "6c", 0, 0, 0.4492], ["O", "18h", 0.1635, 0.8365, 0.6944], ["O", "18h", 0.1636, 0.8364, 0.2521], ["O", "18h", 0.1634, 0.8366, 0.5313]], "relaxed_in": "r²SCAN", "starting_structure": "a calculated one from the Materials Cloud three-dimensional crystals database, as copied in the data set Massive Atomic Diversity"}, "ground_state": {"method": "r²SCAN", "program": "dft", "energy_above_hull_meV_per_atom": 0, "magnetic_order": "none"}, "notes_on_the_results": {"notes": ["The bands are r²SCAN's, corrected by a fit to HSE06's own levels at 34 k-points. Near the edges the fit misses a point that is left out of it by about 7 meV, on average.", "The bands have a gap of 4.75 eV, against a gap of 3.75 eV in r²SCAN with spin–orbit coupling.", "The sums count the calculated bands' states within 1.2 eV of the band edges, with BoltzTraP2's limit on the Fermi function's argument (fd._FD_XMAX) set to 60. For the second set, our script finds the mean squared velocity at each energy in bins of 0.005 meV, on up to eight randomly shifted k-meshes.", "BoltzTraP2 interpolated the bands from 529 k-points that symmetry leaves distinct, and misses further points near the edges by about 1 meV. The crystal's lattice planes lie up to 14.2 Å apart, so each k-point near a band edge was put on a line of 16 across the zone, at right angles to those planes. As a check, the sums were repeated with lines of half as many, and with a Fourier series that is smoother from one line to the next, each time with other random shifts. That changes the given tables of Seebeck coefficients and conductivities by 1% or less, with a coefficient's size taken as at least 86 μV/K and at most 500.", "The highest power factor is sought among the dopings of 10¹⁷ to 10²¹ per cm³ that give the coefficient the carriers' own sign, and leave the Fermi level within 0.5 eV of the gap. At 600 and 900 K it is still rising at one of those limits."]}, "run_times": {"this_property": ["r²SCAN+SOC single point with band energies, 5 runs (29 atoms, 32 k-points): from 17 s (bands at 4 k-points) to 65 s (bands at 37 k-points) on 16 vCPUs (AMD EPYC), summing to 3.1 min.", "Gaussian-process model of a hybrid's correction to the bands, 3 runs: 1 to 2 s each on 4 vCPUs (AMD EPYC), summing to 5 s.", "HSE06+SOC single point with band energies, 5 runs (29 atoms, 16 k-points, bands at 6 k-points, light settings): 2.3 to 2.7 min each on 32 vCPUs (AMD EPYC), summing to 13 min.", "r²SCAN+SOC single point with band energies, 8 runs (29 atoms, 32 k-points): from 57 s to 3.3 min (both of those: bands at 59 k-points) on 16 vCPUs (Intel Xeon), summing to 12 min.", "BoltzTraP2, band interpolation and Boltzmann transport, 3 runs (29 atoms, 29 bands): from 50 s (269 irreducible k-points) to 60 s (529 irreducible k-points) on 4 vCPUs (Intel Xeon), summing to 2.7 min.", "Together these used 11 vCPU-hours."]}}